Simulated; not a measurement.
{"formula": "Ag3HfF7", "space_group": "Cm", "property": "infrared spectrum", "method": {"name": "r²SCAN, from the harmonic vibrations at Γ and the Born charges", "program": "dft", "known_error": "In our tests of r²SCAN on 200 measured infrared and Raman lines of 41 crystals, half of the frequencies were within 1.6% and nine in ten within 7%, soft ones worst, but no intensity was compared with a measurement."}, "notes": ["By symmetry, the optical modes are 17A′ + 13A″, seen in both Raman and infrared spectra.", "Only a few kinds of bond are examined in naming a mode's motion, so it may also stretch others.", "The lines are at their harmonic, transverse frequencies. Stability away from Γ wasn't calculated. Intensities are areas, averaged over directions and for a mole of the formula as it's written. A relative one has the largest as 100. Brackets give the direction of the field that is absorbed. Only the main shares of the kinetic energy are given.", "The values leave out spin–orbit coupling.", "The remaining notes are on the crystal's structure and ground state.", "r²SCAN puts Cu's and Ag's filled d levels too high, so such a compound's gap is typically 1 to 2 eV too narrow, and can close."], "caution": "Some of these results are doubtful; see the notes after them.", "values": {"infrared_active_lines": 30, "strongest_line_cm-1": 424, "its_intensity_km_per_mol": 408, "total_intensity_km_per_mol": 2468, "highest_polar_longitudinal_frequency_cm-1": 559, "lines": [{"frequency_cm-1": 20, "symmetry": "A″ (∥ b)", "relative_intensity": 9, "raman_active": true, "kinetic_energy": "Ag 48%, F 45%"}, {"frequency_cm-1": 45, "symmetry": "A′ (⊥ b)", "relative_intensity": 0, "raman_active": true, "kinetic_energy": "Ag 73%, F 27%"}, {"frequency_cm-1": 54, "symmetry": "A″ (∥ b)", "relative_intensity": 1, "raman_active": true, "kinetic_energy": "Ag 73%, F 26%"}, {"frequency_cm-1": 64, "symmetry": "A′ (⊥ b)", "relative_intensity": 11, "raman_active": true, "kinetic_energy": "Ag 58%, F 30%"}, {"frequency_cm-1": 81, "symmetry": "A′ (⊥ b)", "relative_intensity": 4, "raman_active": true, "kinetic_energy": "Ag 52%, F 46%"}, {"frequency_cm-1": 91, "symmetry": "A″ (∥ b)", "relative_intensity": 3, "raman_active": true, "kinetic_energy": "Ag 55%, F 45%"}, {"frequency_cm-1": 96, "symmetry": "A′ (⊥ b)", "relative_intensity": 2, "raman_active": true, "kinetic_energy": "Ag 82%"}, {"frequency_cm-1": 102, "symmetry": "A″ (∥ b)", "relative_intensity": 0, "raman_active": true, "kinetic_energy": "F 52%, Ag 48%"}, {"frequency_cm-1": 109, "symmetry": "A″ (∥ b)", "relative_intensity": 6, "raman_active": true, "kinetic_energy": "F 48%, Ag 34%, Hf 18%"}, {"frequency_cm-1": 114, "symmetry": "A′ (⊥ b)", "relative_intensity": 3, "raman_active": true, "kinetic_energy": "F 59%, Ag 26%", "motion": "bends HfF₇ groups"}, {"frequency_cm-1": 122, "symmetry": "A″ (∥ b)", "relative_intensity": 0, "raman_active": true, "kinetic_energy": "Ag 57%, F 43%", "motion": "stretches Ag–F"}, {"frequency_cm-1": 145, "symmetry": "A″ (∥ b)", "relative_intensity": 3, "raman_active": true, "kinetic_energy": "F 66%, Ag 29%", "motion": "stretches Ag–F"}, {"frequency_cm-1": 153, "symmetry": "A′ (⊥ b)", "relative_intensity": 11, "raman_active": true, "kinetic_energy": "Ag 43%, F 32%, Hf 25%"}, {"frequency_cm-1": 158, "symmetry": "A′ (⊥ b)", "relative_intensity": 14, "raman_active": true, "kinetic_energy": "Ag 52%, F 34%", "motion": "stretches Ag–F"}, {"frequency_cm-1": 208, "symmetry": "A″ (∥ b)", "relative_intensity": 13, "raman_active": true, "kinetic_energy": "F 91%", "motion": "bends HfF₇ groups"}, {"frequency_cm-1": 211, "symmetry": "A′ (⊥ b)", "relative_intensity": 2, "raman_active": true, "kinetic_energy": "F 97%", "motion": "bends HfF₇ groups"}, {"frequency_cm-1": 225, "symmetry": "A″ (∥ b)", "relative_intensity": 49, "raman_active": true, "kinetic_energy": "F 78%, Hf 20%", "motion": "bends HfF₇ groups"}, {"frequency_cm-1": 251, "symmetry": "A′ (⊥ b)", "relative_intensity": 62, "raman_active": true, "kinetic_energy": "F 76%, Hf 21%", "motion": "bends HfF₇ groups"}, {"frequency_cm-1": 257, "symmetry": "A′ (⊥ b)", "relative_intensity": 86, "raman_active": true, "kinetic_energy": "F 84%", "motion": "bends HfF₇ groups"}, {"frequency_cm-1": 268, "symmetry": "A′ (⊥ b)", "relative_intensity": 20, "raman_active": true, "kinetic_energy": "F 91%", "motion": "bends HfF₇ groups"}, {"frequency_cm-1": 285, "symmetry": "A″ (∥ b)", "relative_intensity": 16, "raman_active": true, "kinetic_energy": "F 99%", "motion": "bends HfF₇ groups"}, {"frequency_cm-1": 335, "symmetry": "A′ (⊥ b)", "relative_intensity": 6, "raman_active": true, "kinetic_energy": "F 99%", "motion": "stretches Hf–F antisymmetrically"}, {"frequency_cm-1": 340, "symmetry": "A″ (∥ b)", "relative_intensity": 1, "raman_active": true, "kinetic_energy": "F 99%", "motion": "bends HfF₇ groups"}, {"frequency_cm-1": 355, "symmetry": "A′ (⊥ b)", "relative_intensity": 12, "raman_active": true, "kinetic_energy": "F 99%", "motion": "bends HfF₇ groups"}, {"frequency_cm-1": 395, "symmetry": "A′ (⊥ b)", "relative_intensity": 38, "raman_active": true, "kinetic_energy": "F 95%", "motion": "stretches Hf–F antisymmetrically"}, {"frequency_cm-1": 402, "symmetry": "A″ (∥ b)", "relative_intensity": 58, "raman_active": true, "kinetic_energy": "F 92%", "motion": "stretches Hf–F antisymmetrically"}, {"frequency_cm-1": 424, "symmetry": "A′ (⊥ b)", "relative_intensity": 100, "raman_active": true, "kinetic_energy": "F 88%", "motion": "stretches Hf–F antisymmetrically"}, {"frequency_cm-1": 433, "symmetry": "A′ (⊥ b)", "relative_intensity": 43, "raman_active": true, "kinetic_energy": "F 95%", "motion": "stretches Hf–F antisymmetrically"}, {"frequency_cm-1": 451, "symmetry": "A″ (∥ b)", "relative_intensity": 25, "raman_active": true, "kinetic_energy": "F 96%", "motion": "stretches Hf–F antisymmetrically"}, {"frequency_cm-1": 555, "symmetry": "A′ (⊥ b)", "relative_intensity": 5, "raman_active": true, "kinetic_energy": "F 100%", "motion": "stretches Hf–F symmetrically"}]}, "structure": {"cell": {"a": 7.723, "b": 7.587, "c": 6.26, "beta": 119.99}, "sites": [["Ag", "2a", 0, 0, 0], ["Ag", "4b", 0.0086, 0.2142, 0.6043], ["Hf", "2a", 0.5547, 0, 0.1056], ["F", "2a", 0.3402, 0, 0.2049], ["F", "2a", 0.6288, 0, 0.8291], ["F", "2a", 0.8664, 0, 0.2779], ["F", "4b", 0.1432, 0.2883, 0.3343], ["F", "4b", 0.364, 0.1878, 0.8619]], "relaxed_in": "r²SCAN", "starting_structure": "a calculated one from the Alexandria database"}, "ground_state": {"method": "r²SCAN", "program": "dft", "energy_above_hull_meV_per_atom": 14, "magnetic_order": "none"}, "notes_on_the_results": {"notes": ["The second strongest line, at 257 cm⁻¹, is 86% as strong as the strongest, so a small error could make them change places.", "The Born charges, as means over directions and each element's atoms, are 1.40 for Ag, 4.65 for Hf and −1.27 for F. A line's dipole needn't follow from the mean Born charges, since their principal values run from 1.04 to 1.67 for Ag and from −1.91 to −0.76 for F.", "The polar mode at 20 cm⁻¹ is so soft that a small error in the forces would move it far.", "The lowest vibration at Γ, at 20 cm⁻¹, is too near zero to tell whether the crystal would distort.", "In this method a strain lowers the structure's energy, so it is mechanically unstable, and these values are for it undistorted."]}, "run_times": {"this_property": ["r²SCAN DFPT Γ-point phonons, permittivity and Born charges with their ground state (11 atoms, 100 k-points, further k-points of its own for the field's response): 63 s on 16 vCPUs (AMD EPYC)."]}}